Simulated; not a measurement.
{"formula": "AcTc2O8I", "space_group": "P-3m1", "property": "orbital make-up of the electronic states", "method": {"name": "r²SCAN, with Löwdin's projections of the states", "program": "our DFT code", "known_error": "In our tests on 61 crystals, our DFT code and VASP agreed within 0.05 eV on a centre and 1 point on a share nine times in ten, but another choice of orbitals often changes a share by 10 to 60% of itself, and typically moves a centre by 0.1 eV, or by 0.3 for an early metal's d and 0.7 for a metal's p."}, "notes": ["Our DFT code projects the states on free atoms' orbitals, made orthogonal by Löwdin's method, and our own script averages over energy, so counts and shares are approximate.", "A shell's centre is the mean energy of the middle 80% of its filled states, over all its element's atoms, and its marks are the means around their 10% and 90% points. Its count includes its share of the bonds, so a formally empty shell has one too.", "What a shell has below the lowest energy that is counted, as in the 2s bands of N, O and F, is left out, so its count can be short.", "Energies are from the valence-band top, and states are counted down to −12 eV. A shell may have gaps between its marks, so its centre is a mean and needn't be a level. Weight in a distant band can pull a mark far out, and the centre too.", "The shares of the highest filled and the lowest empty state are means over any states that are degenerate with them. Those within 0.3 eV can differ, since a flatter band nearby can outweigh that state.", "The rest of the states lies in shells that aren't named, such as most elements' outer s, or in no orbital, as between the atoms. Most metals' empty p shells aren't projected on, so their neighbours' counts and shares take in part of that weight.", "The d shell of Ac is wide enough to take in part of the neighbours' states, so its weight in the filled states can be too high.", "The f shell of Ac is empty in the free atom, so its count is mixed in from other states, and its weight in the filled states depends much on the projection.", "These states are calculated without spin–orbit coupling, which would split I 5p.", "The remaining notes are on the crystal's structure and ground state.", "The gap in r²SCAN is typically 20 to 30% too narrow, by our tests.", "With spin–orbit coupling a gap in r²SCAN is usually too narrow, so it needn't be nearer the real one than the gap without."], "structure": {"cell": {"a": 7.048, "c": 6.689}, "sites": [["Ac", "1a", 0, 0, 0], ["Tc", "2d", "1/3", "2/3", 0.2085], ["O", "2d", "1/3", "2/3", 0.4594], ["O", "6i", 0.2001, 0.7999, 0.1229], ["I", "1b", 0, 0, 0.5]], "relaxed_in": "r²SCAN", "starting_structure": "a calculated one from the Alexandria database"}, "values": {"filled_shells": {"Ac 6d": {"electrons_per_atom": 1.1, "centre_eV": -3.84, "lower_mark_eV": -8.1, "upper_mark_eV": -0.4}, "Ac 5f": {"electrons_per_atom": 0.4, "centre_eV": -3.13, "lower_mark_eV": -6.8, "upper_mark_eV": -0.1}, "Tc 4d": {"electrons_per_atom": 4.2, "centre_eV": -5.9, "lower_mark_eV": -6.4, "upper_mark_eV": -5.6}, "O 2p": {"electrons_per_atom": 4.6, "centre_eV": -3.56, "lower_mark_eV": -6.1, "upper_mark_eV": -2.1}, "I 5p": {"electrons_per_atom": 5.3, "centre_eV": -0.23, "lower_mark_eV": -1.3, "upper_mark_eV": 0.0}}, "shares_within_0.3_eV_of_the_valence_band_top_percent": {"I 5p": 89, "O 2p": 3, "Ac 6d": 3, "Tc 4d": 2, "Ac 5f": 2, "the rest": 1}, "shares_within_0.3_eV_of_the_conduction_band_bottom_percent": {"Tc 4d": 48, "O 2p": 41, "Ac 6d": 6, "I 5p": 2, "Ac 5f": 1, "the rest": 2}, "shares_of_the_highest_filled_state_percent": {"I 5p": 91, "O 2p": 3, "Ac 5f": 3, "Tc 4d": 1, "the rest": 1}, "shares_of_the_lowest_empty_state_percent": {"Tc 4d": 48, "O 2p": 37, "Ac 6d": 13, "the rest": 2}}, "ground_state": {"method": "r²SCAN", "program": "our DFT code", "energy_above_hull_meV_per_atom": 0, "magnetic_order": "none"}, "run_times": {"this_property": ["Our DFT code, r²SCAN single point with density of states (12 atoms, 4×4×4 k-mesh, 9×9×9 k-mesh for the density of states): 21 s on 16 vCPUs (Intel Xeon)."]}}